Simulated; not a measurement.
{"formula": "SrPdBN", "space_group": "P4/nmm", "property": "Bader charges", "method": {"name": "r²SCAN, with Bader's analysis of the density", "program": "our DFT code", "known_error": "In our tests on over 100 crystals, our DFT code's and VASP's mean charges of an element differed by 0.01 e in the median, and by about 0.3 e at most, in perchlorates, where our DFT code's match a calculation with all the electrons."}, "notes": ["A Bader charge is not an oxidation state: in a salt it's usually smaller, and in an alloy it also counts how the atoms share the space.", "Our own script averages the atoms' charges, and gives any maximum of the density on a bond between two like atoms of a non-metal or metalloid to those atoms.", "Electrons between the atoms, as in an electride, count as an atom's unless the density has a maximum there."], "caution": "The crystal's structure or ground state is in some doubt; see the notes after the results.", "values": {"mean_charges_e": {"Sr": 1.5, "Pd": -0.37, "B": 0.98, "N": -2.11}, "mean_basin_volumes_Å3": {"Sr": 17.1, "Pd": 17.6, "B": 5.8, "N": 18.7}}, "structure": {"origin_choice": 2, "cell": {"a": 3.892, "c": 7.822}, "sites": [["Sr", "2c", 0.25, 0.25, 0.3333], ["Pd", "2a", 0.75, 0.25, 0], ["B", "2c", 0.25, 0.25, 0.8415], ["N", "2c", 0.25, 0.25, 0.6677]], "relaxed_in": "r²SCAN", "starting_structure": "a calculated one from the Alexandria database"}, "ground_state": {"method": "r²SCAN", "program": "our DFT code", "energy_above_hull_meV_per_atom": 17, "magnetic_order": "none"}, "notes_on_the_results": {"notes": ["The remaining notes are on the crystal's structure and ground state.", "The ground state's bands, in r²SCAN, touch or overlap only slightly, and that functional can close a real gap."]}, "run_times": {"this_property": ["Our DFT code, r²SCAN single point with Bader charges (8 atoms, 810 k-points): 22 s on 4 vCPUs (AMD EPYC)."]}}